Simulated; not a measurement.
{"formula": "Na4CoO3", "space_group": "Cc", "property": "effective masses", "method": {"name": "r²SCAN+U without spin–orbit coupling or phonons, as the bare bands' conductivity masses, averaged over each edge's carriers at 300 K", "program": "The DFT code and BoltzTraP2 26.3.1"}, "notes": ["A carrier's mass is the harmonic mean over directions.", "The distance to the next band is the least at one k-point, among the states within 0.1 eV of the edge.", "The moments are held in their order, which a real crystal may have lost at 300 K. Another order, even of nearly the same energy, can halve or double a heavy mass.", "Values are capped at 50 mₑ. A heavier mass is only rough, and the interpolation's noise can make it far too light.", "These masses can depend strongly on the U, and with the same U two codes differed by a quarter in one of our tests. Real carriers in such a crystal may hop as small polarons, which are left out.", "The remaining notes are on the crystal's structure and ground state.", "In our tests on oxides, the gap in r²SCAN with a U missed measured ones by 0.5 eV on average, and was about as often too wide as too narrow.", "r²SCAN+U can choose the wrong magnetic order, or give one to a crystal that really has none."], "caution": "Some of these results are doubtful; see the notes after them.", "structure": {"cell": {"a": 10.946, "b": 5.72, "c": 8.093, "beta": 113.68}, "sites": [["Na", "4a", 0, 0.158, 0], ["Na", "4a", 0.1002, 0.2877, 0.7187], ["Na", "4a", 0.1764, 0.1646, 0.4034], ["Na", "4a", 0.4035, 0.1555, 0.8143], ["Co", "4a", 0.2726, 0.3536, 0.1199], ["O", "4a", 0.1048, 0.4946, 0.9773], ["O", "4a", 0.2226, 0.0508, 0.1622], ["O", "4a", 0.4365, 0.4916, 0.2094]], "relaxed_in": "r²SCAN+U (U = 2.3 eV on Co)", "starting_structure": "a measured one from the Crystallography Open Database"}, "values": {"electron_mass_mₑ": 0.59, "electron_masses_by_direction_mₑ": {"at 9° from the normal to the bc plane": 0.55, "along b": 0.59, "at 9° from c": 0.64}, "electron_density_of_states_mass_mₑ": 0.58, "effective_density_of_conduction_states_at_300_K_per_cm3": 1.1e+19, "distance_to_the_next_conduction_band_of_its_spin_eV": 1.07, "hole_mass_mₑ": "over 50", "hole_masses_by_direction_mₑ": {"along b": "over 50", "at 9° from c": "over 50", "at 9° from the normal to the bc plane": "over 50"}, "hole_density_of_states_mass_mₑ": 30, "effective_density_of_valence_states_at_300_K_per_cm3": 4.1e+21, "distance_to_the_next_valence_band_of_its_spin_eV": 0.0}, "ground_state": {"method": "r²SCAN+U", "program": "dft", "energy_above_hull_meV_per_atom": 0, "magnetic_order": "antiferromagnetic"}, "notes_on_the_results": {"notes": ["Holes: 70 mₑ along b, 170 at 9° from c and 500 at 9° from the normal to the bc plane, with a harmonic mean of 140. Their density-of-states mass, with all bands and valleys, is 29.9 mₑ. Two bands of one spin meet at the edge, to within 5 meV.", "The magnetic cell is twice as large as the crystal's primitive cell. That folds the bands, so the next band can be the same one, brought from another wavevector.", "The remaining notes are on the crystal's structure and ground state.", "The crystal's relaxation moved far from the starting structure."], "on_the_method": {"known_error": "We have no test on magnets or on bands as narrow as its holes', whose masses depend strongly on the functional and the U, and whose real carriers often hop as small polarons."}}, "run_times": {"this_property": ["r²SCAN+U single point with band energies, 5 runs (32 atoms, 96 k-points, spin-polarised): from 62 s (bands at 39 k-points) to 4.5 min (bands at 320 k-points) on 16 vCPUs (AMD EPYC), summing to 13 min.", "BoltzTraP2, band interpolation and Boltzmann transport (32 atoms, 16 bands, 234 irreducible k-points): 6 s on 4 vCPUs (Intel Xeon).", "Together these used 3.3 vCPU-hours."]}}